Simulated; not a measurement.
{"formula": "WSi2", "space_group": "I4/mmm", "property": "dilute substitutional solute", "of": {"solute": "Ru"}, "method": {"name": "r²SCAN supercell, relaxed in a fixed cell and corrected for its strain", "program": "dft", "known_error": "In pure non-magnetic metals, plain r²SCAN missed 22 measured heats of solution by 0.13 eV on average and up to 0.5, 32 changes of volume by 0.6 Å³ and up to 3.8, with transition metals' the worst, and 18 bindings with a vacancy by 0.07 eV and up to 0.2, and all three heats at saturation were 0.3 to 0.7 eV too high; no compound was checked."}, "notes": ["One atom of Ru took the place of one of W or Si in a supercell of 60 atoms that repeats every 10.2 Å, and the atoms were relaxed in the fixed cell. Each of two unlike sites was calculated.", "No site between the atoms was calculated. Each relaxation kept its starting symmetry, so a lower form with less would have been missed. Zero-point motion and the entropy of vibrations are left out.", "The values leave out spin–orbit coupling."], "caution": "Some of these results are doubtful; see the notes after them.", "structure": {"cell": {"a": 3.212, "c": 7.803}, "sites": [["W", "2a", 0, 0, 0], ["Si", "4e", 0, 0, 0.3349]], "relaxed_in": "r²SCAN", "starting_structure": "a measured one from the Crystallography Open Database"}, "values": {"replaces": "W", "heat_of_solution_from_its_element_eV": -0.52, "chemical_potential_of_the_replaced_atom_for_that_heat_from_its_element_eV": -0.94, "heat_of_solution_at_saturation_eV": 1.18, "change_of_volume_Å3_per_solute_atom": -1.7, "strongest_binding_with_a_neighbouring_vacancy_eV": null}, "ground_state": {"method": "r²SCAN", "program": "dft", "energy_above_hull_meV_per_atom": 0, "magnetic_order": "none"}, "notes_on_the_results": {"notes": ["With a vacancy of Si at 2.61 Å, a check fails. The electrons or holes that it frees crowd the bands of so small a supercell, which can make its energy far too high. So any figure below for the binding energy is only as calculated, and doesn't count as a value.", "Its heat of solution on W is −0.52 eV, counted from hcp Ru (space group P6_3/mmc), so dissolving it gives off heat. That is for the growth of the host that favours the solute most, with a chemical potential, counted from the element at 0 K, of −0.94 eV for W, in equilibrium with elemental Si. It would be 2.77 eV on Si, in the growth that favours each. So those differences aren't site preferences. In a growth in which the host is poorest in W, the Ru prefers the site of W to that of Si by 3.75 eV. In a growth in which the host is poorest in Si, the Ru prefers the site of W to that of Si by 2.38 eV. At saturation the heat on W is 1.18 eV, with chemical potentials, counted from the elements at 0 K, of −1.14 eV for Ru and −0.38 eV for W, in equilibrium with solid RuSi₂ from the Materials Project. The higher that is, the less dissolves.", "Relaxing moves the nearest atoms: 10 Si by 0.01 Å outwards on average. By the cell's stress and the host's bulk modulus, each atom of Ru would shrink the crystal by 1.7 Å³, or 13% of a mean atom's volume. The Ru has next to no moment.", "Its binding energy with a vacancy of Si at 2.61 Å is 1.35 eV, so they attract. There the Ru, which is on W, moves 0.11 Å away from the empty site. With other neighbours it is 1.15 eV for Si at 2.61 Å and 0.20 eV for W at 3.21 Å. Each is counted from the solute and the vacancy in cells of their own, with every cell corrected for its strain. A lone vacancy takes 2.21 eV on W and 2.37 eV on Si, in the growth for which the heat of solution is given.", "The remaining notes are on the crystal's structure and ground state.", "Learned potentials relaxed some other structures of this formula and put them higher, and DFT didn't calculate them, so one may still be lower."]}, "run_times": {"this_property": ["Choice of a supercell: 3 s on 16 vCPUs (AMD EPYC).", "r²SCAN single point (3 atoms, 4,000 k-points): 46 s on 4 vCPUs (Intel Xeon 6975P-C).", "r²SCAN single point, 19 runs: from 13 s (3 atoms, 4,000 k-points) to 4.0 min (59 atoms, 200 k-points) on 16 vCPUs (AMD EPYC), summing to 24 min.", "r²SCAN relaxation in a fixed cell, 14 runs (3×3×3 k-mesh): from 19 s to 84 s (both of those: 60 atoms, 4 steps) on 16 vCPUs (AMD EPYC), summing to 8.4 min.", "Together these used 8.7 vCPU-hours.", "Its runs, timed or not, include those on the perfect crystal, but not any shared ones behind its elements' energies and its competing phases."]}}